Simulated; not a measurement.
{"material": "amorphous La₀.₇Hf₀.₃O₁.₄₁N₀.₁₆ on 4H-SiC", "family": "amorphous insulators on GaN and silicon carbide", "design": {"channel": "4H-SiC", "host": "La", "guest": "Hf", "share": 0.3, "nitrogen": 0.1}, "what": "one periodic stack of partly crystallised La₀.₇Hf₀.₃O₁.₄₁N₀.₁₆ and 4H-SiC(0001), with two interfaces", "formula": "Hf10La24C120H24N6O59Si120", "method": "Quenched from the melt with the learned potential PET-MAD, and partly relaxed in r²SCAN with the channel's inner planes held. The barriers use this stack's line-up, HSE06 edges for the channel, and dielectric-dependent PBE0 edges for the vibrating glass. The channel is two mirrored halves, whose backs are capped with hydrogen and face each other across a gap.", "check_against_measurements": {"summary": "Barriers for holes were compared with 18 photoemission values from three groups, mostly of simple oxides on GaN. A change of insulator within one group's values was 0.63 eV off, against 1.03 eV for predicting no change, but among the metal oxides alone it was hardly better than predicting no change. Barriers for electrons failed the same check (1.6 eV off, no better than no change), and oxynitrides, the interface's own dipole and the other properties are unchecked.", "properties": {"barrier for holes": {"bar": "missed, with an error in a change of 0.63 eV, where 0.5 was allowed and predicting no change gives 1.03", "least_change_taken_as_resolved": "0.65 eV"}}, "failed": {"barrier for electrons": "an error in a change of 1.63 eV, against a bar of 0.50 and 1.60 for predicting no change"}}, "known_limit": "Against 12 measured cases on GaN and SiC, ten of this method's conduction edges were within about 0.8 eV, as often high as low. MgO's was about 3 eV too low, and that of an oxide of Al and Ti 1.5 eV too high. So a change in the barrier for electrons between insulators was no better than predicting none.", "caveats": ["By our own rule, a cell is partly crystallised if its cations' strongest Bragg peak is over half a perfect crystal's. Glassy ones have 0.15 to 0.4 of it, and some lie between.", "The hybrid's gaps of these glasses can miss those of real films by about 2 eV either way. Silica's is 9.9 eV against a measured 8.9 (Afanas'ev and Stesmans, 2000), and MgO's barriers on GaN are 2.3 eV for holes and 0.1 for electrons, against a measured 1.2 and 2.8 (Supardan and colleagues, 2019)."], "quench_ps": 13.8, "partly_crystallised": true, "strongest_bragg_peak_of_the_cations": 0.566, "barriers_ev": {"electrons": 1.017, "holes": 0.449}, "r2scan_gap_at_one_k_point_ev": 0.82, "largest_force_left_ev_angstrom": 0.434, "structure_from_learned_potential": {"lattice_angstrom": [[9.228, 5.328, 0.0], [-9.228, 5.328, 0.0], [0.0, 0.0, 45.865]], "sites_fractional": [["Si", 0.9975, 0.4987, 0.5977], ["Si", 0.1707, 0.8408, 0.5979], ["Si", 0.0008, 0.0019, 0.5976], ["Si", 0.1694, 0.3389, 0.5981], ["Si", 0.3338, 0.6698, 0.5987], ["Si", 0.3343, 0.17, 0.5967], ["Si", 0.502, 0.5032, 0.5972], ["Si", 0.6693, 0.8324, 0.5995], ["Si", 0.5008, 0.0052, 0.598], ["Si", 0.666, 0.3366, 0.594], ["Si", 0.8336, 0.6659, 0.597], ["Si", 0.8338, 0.1678, 0.5998], ["C", 0.1662, 0.6689, 0.5849], ["C", 0.3356, 0.0036, 0.583], ["C", 0.1664, 0.1697, 0.5841], ["C", 0.3347, 0.5041, 0.5837], ["C", 0.5016, 0.8365, 0.5852], ["C", 0.4995, 0.3363, 0.5828], ["C", 0.6682, 0.6675, 0.5834], ["C", 0.834, 0.0023, 0.5846], ["C", 0.6687, 0.1682, 0.5838], ["C", 0.835, 0.5021, 0.5826], ["C", 0.0013, 0.8355, 0.5839], ["C", 0.9999, 0.3334, 0.5844], ["Si", 0.1666, 0.6671, 0.5432], ["Si", 0.3336, 0.0002, 0.5424], ["Si", 0.1661, 0.1671, 0.5428], ["Si", 0.3334, 0.501, 0.5428], ["Si", 0.5003, 0.8338, 0.5435], ["Si", 0.5, 0.3339, 0.5421], ["Si", 0.6668, 0.6671, 0.5427], ["Si", 0.8333, 0.0006, 0.5433], ["Si", 0.6672, 0.1668, 0.5426], ["Si", 0.8334, 0.5002, 0.542], ["Si", 0.0001, 0.8338, 0.5428], ["Si", 0.9998, 0.3329, 0.5431], ["C", 0.1667, 0.5, 0.529], ["C", 0.3333, 0.8333, 0.529], ["C", 0.1667, 1.0, 0.529], ["C", 0.3333, 0.3333, 0.529], ["C", 0.5, 0.6667, 0.529], ["C", 0.5, 0.1667, 0.529], ["C", 0.6667, 0.5, 0.529], ["C", 0.8333, 0.8333, 0.529], ["C", 0.6667, 1.0, 0.529], ["C", 0.8333, 0.3333, 0.529], ["C", 0.0, 0.6667, 0.529], ["C", 0.0, 0.1667, 0.529], ["Si", 0.1667, 0.5, 0.4877], ["Si", 0.3333, 0.8333, 0.4877], ["Si", 0.1667, 1.0, 0.4877], ["Si", 0.3333, 0.3333, 0.4877], ["Si", 0.5, 0.6667, 0.4877], ["Si", 0.5, 0.1667, 0.4877], ["Si", 0.6667, 0.5, 0.4877], ["Si", 0.8333, 0.8333, 0.4877], ["Si", 0.6667, 1.0, 0.4877], ["Si", 0.8333, 0.3333, 0.4877], ["Si", 0.0, 0.6667, 0.4877], ["Si", 0.0, 0.1667, 0.4877], ["C", 0.1667, 0.6667, 0.474], ["C", 0.3333, 0.0, 0.474], ["C", 0.1667, 0.1667, 0.474], ["C", 0.3333, 0.5, 0.474], ["C", 0.5, 0.8333, 0.474], ["C", 0.5, 0.3333, 0.474], ["C", 0.6667, 0.6667, 0.474], ["C", 0.8333, 0.0, 0.474], ["C", 0.6667, 0.1667, 0.474], ["C", 0.8333, 0.5, 0.474], ["C", 0.0, 0.8333, 0.474], ["C", 0.0, 0.3333, 0.474], ["Si", 0.1667, 0.6667, 0.4328], ["Si", 0.3333, 0.0, 0.4328], ["Si", 0.1667, 0.1667, 0.4328], ["Si", 0.3333, 0.5, 0.4328], ["Si", 0.5, 0.8333, 0.4328], ["Si", 0.5, 0.3333, 0.4328], ["Si", 0.6667, 0.6667, 0.4328], ["Si", 0.8333, 0.0, 0.4328], ["Si", 0.6667, 0.1667, 0.4328], ["Si", 0.8333, 0.5, 0.4328], ["Si", 0.0, 0.8333, 0.4328], ["Si", 0.0, 0.3333, 0.4328], ["C", 1.0, 0.5, 0.4192], ["C", 0.1667, 0.8333, 0.4192], ["C", 0.0, 0.0, 0.4192], ["C", 0.1667, 0.3333, 0.4192], ["C", 0.3333, 0.6667, 0.4192], ["C", 0.3333, 0.1667, 0.4192], ["C", 0.5, 0.5, 0.4192], ["C", 0.6667, 0.8333, 0.4192], ["C", 0.5, 1.0, 0.4192], ["C", 0.6667, 0.3333, 0.4192], ["C", 0.8333, 0.6667, 0.4192], ["C", 0.8333, 0.1667, 0.4192], ["Si", 1.0, 0.5, 0.3779], ["Si", 0.1667, 0.8333, 0.3779], ["Si", 0.0, 0.0, 0.3779], ["Si", 0.1667, 0.3333, 0.3779], ["Si", 0.3333, 0.6667, 0.3779], ["Si", 0.3333, 0.1667, 0.3779], ["Si", 0.5, 0.5, 0.3779], ["Si", 0.6667, 0.8333, 0.3779], ["Si", 0.5, 1.0, 0.3779], ["Si", 0.6667, 0.3333, 0.3779], ["Si", 0.8333, 0.6667, 0.3779], ["Si", 0.8333, 0.1667, 0.3779], ["C", 0.1667, 0.6667, 0.3642], ["C", 0.3333, 0.0, 0.3642], ["C", 0.1667, 0.1667, 0.3642], ["C", 0.3333, 0.5, 0.3642], ["C", 0.5, 0.8333, 0.3642], ["C", 0.5, 0.3333, 0.3642], ["C", 0.6667, 0.6667, 0.3642], ["C", 0.8333, 0.0, 0.3642], ["C", 0.6667, 0.1667, 0.3642], ["C", 0.8333, 0.5, 0.3642], ["C", 0.0, 0.8333, 0.3642], ["C", 0.0, 0.3333, 0.3642], ["H", 0.1667, 0.6667, 0.3408], ["H", 0.3333, 0.0, 0.3408], ["H", 0.1667, 0.1667, 0.3408], ["H", 0.3333, 0.5, 0.3408], ["H", 0.5, 0.8333, 0.3408], ["H", 0.5, 0.3333, 0.3408], ["H", 0.6667, 0.6667, 0.3408], ["H", 0.8333, 0.0, 0.3408], ["H", 0.6667, 0.1667, 0.3408], ["H", 0.8333, 0.5, 0.3408], ["H", 0.0, 0.8333, 0.3408], ["H", 0.0, 0.3333, 0.3408], ["Si", 0.9975, 0.4965, 0.9996], ["Si", 0.1697, 0.8439, 0.9999], ["Si", 0.0019, 0.0078, 0.0], ["Si", 0.1726, 0.3405, 0.9993], ["Si", 0.3352, 0.6749, 0.9975], ["Si", 0.3337, 0.1705, 0.0017], ["Si", 0.5039, 0.5051, 0.9991], ["Si", 0.6691, 0.8355, 0.9996], ["Si", 0.4969, 0.0102, 0.0001], ["Si", 0.6685, 0.3379, 0.9991], ["Si", 0.8362, 0.6708, 0.9994], ["Si", 0.825, 0.1631, 0.9999], ["C", 0.1662, 0.6703, 0.0122], ["C", 0.3322, 0.0044, 0.0155], ["C", 0.1675, 0.1723, 0.014], ["C", 0.3377, 0.5084, 0.0127], ["C", 0.5019, 0.8402, 0.0122], ["C", 0.502, 0.3383, 0.0135], ["C", 0.6691, 0.6694, 0.0136], ["C", 0.8331, 0.0014, 0.0141], ["C", 0.6653, 0.172, 0.0142], ["C", 0.8347, 0.5038, 0.0135], ["C", 0.0005, 0.8386, 0.0133], ["C", 0.9993, 0.3313, 0.0131], ["Si", 0.1668, 0.6673, 0.0541], ["Si", 0.3331, 0.0008, 0.0556], ["Si", 0.167, 0.1675, 0.055], ["Si", 0.3343, 0.5019, 0.0542], ["Si", 0.5001, 0.8343, 0.0541], ["Si", 0.5001, 0.3339, 0.0547], ["Si", 0.6671, 0.667, 0.0547], ["Si", 0.8333, 0.0002, 0.0549], ["Si", 0.6665, 0.1678, 0.0549], ["Si", 0.8335, 0.5006, 0.0546], ["Si", 0.9999, 0.834, 0.0547], ["Si", 0.9998, 0.3327, 0.0544], ["C", 0.1667, 0.5, 0.0685], ["C", 0.3333, 0.8333, 0.0685], ["C", 0.1667, 1.0, 0.0685], ["C", 0.3333, 0.3333, 0.0685], ["C", 0.5, 0.6667, 0.0685], ["C", 0.5, 0.1667, 0.0685], ["C", 0.6667, 0.5, 0.0685], ["C", 0.8333, 0.8333, 0.0685], ["C", 0.6667, 1.0, 0.0685], ["C", 0.8333, 0.3333, 0.0685], ["C", 0.0, 0.6667, 0.0685], ["C", 0.0, 0.1667, 0.0685], ["Si", 0.1667, 0.5, 0.1098], ["Si", 0.3333, 0.8333, 0.1098], ["Si", 0.1667, 1.0, 0.1098], ["Si", 0.3333, 0.3333, 0.1098], ["Si", 0.5, 0.6667, 0.1098], ["Si", 0.5, 0.1667, 0.1098], ["Si", 0.6667, 0.5, 0.1098], ["Si", 0.8333, 0.8333, 0.1098], ["Si", 0.6667, 1.0, 0.1098], ["Si", 0.8333, 0.3333, 0.1098], ["Si", 0.0, 0.6667, 0.1098], ["Si", 0.0, 0.1667, 0.1098], ["C", 0.1667, 0.6667, 0.1235], ["C", 0.3333, 0.0, 0.1235], ["C", 0.1667, 0.1667, 0.1235], ["C", 0.3333, 0.5, 0.1235], ["C", 0.5, 0.8333, 0.1235], ["C", 0.5, 0.3333, 0.1235], ["C", 0.6667, 0.6667, 0.1235], ["C", 0.8333, 0.0, 0.1235], ["C", 0.6667, 0.1667, 0.1235], ["C", 0.8333, 0.5, 0.1235], ["C", 0.0, 0.8333, 0.1235], ["C", 0.0, 0.3333, 0.1235], ["Si", 0.1667, 0.6667, 0.1647], ["Si", 0.3333, 0.0, 0.1647], ["Si", 0.1667, 0.1667, 0.1647], ["Si", 0.3333, 0.5, 0.1647], ["Si", 0.5, 0.8333, 0.1647], ["Si", 0.5, 0.3333, 0.1647], ["Si", 0.6667, 0.6667, 0.1647], ["Si", 0.8333, 0.0, 0.1647], ["Si", 0.6667, 0.1667, 0.1647], ["Si", 0.8333, 0.5, 0.1647], ["Si", 0.0, 0.8333, 0.1647], ["Si", 0.0, 0.3333, 0.1647], ["C", 1.0, 0.5, 0.1783], ["C", 0.1667, 0.8333, 0.1783], ["C", 0.0, 0.0, 0.1783], ["C", 0.1667, 0.3333, 0.1783], ["C", 0.3333, 0.6667, 0.1783], ["C", 0.3333, 0.1667, 0.1783], ["C", 0.5, 0.5, 0.1783], ["C", 0.6667, 0.8333, 0.1783], ["C", 0.5, 1.0, 0.1783], ["C", 0.6667, 0.3333, 0.1783], ["C", 0.8333, 0.6667, 0.1783], ["C", 0.8333, 0.1667, 0.1783], ["Si", 1.0, 0.5, 0.2196], ["Si", 0.1667, 0.8333, 0.2196], ["Si", 0.0, 0.0, 0.2196], ["Si", 0.1667, 0.3333, 0.2196], ["Si", 0.3333, 0.6667, 0.2196], ["Si", 0.3333, 0.1667, 0.2196], ["Si", 0.5, 0.5, 0.2196], ["Si", 0.6667, 0.8333, 0.2196], ["Si", 0.5, 1.0, 0.2196], ["Si", 0.6667, 0.3333, 0.2196], ["Si", 0.8333, 0.6667, 0.2196], ["Si", 0.8333, 0.1667, 0.2196], ["C", 0.1667, 0.6667, 0.2333], ["C", 0.3333, 0.0, 0.2333], ["C", 0.1667, 0.1667, 0.2333], ["C", 0.3333, 0.5, 0.2333], ["C", 0.5, 0.8333, 0.2333], ["C", 0.5, 0.3333, 0.2333], ["C", 0.6667, 0.6667, 0.2333], ["C", 0.8333, 0.0, 0.2333], ["C", 0.6667, 0.1667, 0.2333], ["C", 0.8333, 0.5, 0.2333], ["C", 0.0, 0.8333, 0.2333], ["C", 0.0, 0.3333, 0.2333], ["H", 0.1667, 0.6667, 0.2567], ["H", 0.3333, 0.0, 0.2567], ["H", 0.1667, 0.1667, 0.2567], ["H", 0.3333, 0.5, 0.2567], ["H", 0.5, 0.8333, 0.2567], ["H", 0.5, 0.3333, 0.2567], ["H", 0.6667, 0.6667, 0.2567], ["H", 0.8333, 0.0, 0.2567], ["H", 0.6667, 0.1667, 0.2567], ["H", 0.8333, 0.5, 0.2567], ["H", 0.0, 0.8333, 0.2567], ["H", 0.0, 0.3333, 0.2567], ["La", 0.431, 0.3038, 0.7192], ["La", 0.0727, 0.1879, 0.6739], ["O", 0.262, 0.1309, 0.7446], ["O", 0.2024, 0.0609, 0.6871], ["O", 0.4966, 0.4986, 0.6324], ["La", 0.107, 0.8899, 0.7246], ["O", 0.8003, 0.0432, 0.7781], ["O", 0.3241, 0.9434, 0.8099], ["O", 0.8846, 0.4422, 0.6975], ["La", 0.0955, 0.6676, 0.9341], ["La", 0.3543, 0.5195, 0.9268], ["La", 0.6052, 0.7456, 0.8641], ["O", 0.8126, 0.9839, 0.9106], ["O", 0.6123, 0.6532, 0.8117], ["O", 0.6032, 0.9242, 0.7281], ["La", 0.7462, 0.3214, 0.6583], ["O", 0.4481, 0.0364, 0.9015], ["Hf", 0.3632, 0.518, 0.6597], ["O", 0.2194, 0.6254, 0.8279], ["O", 0.6428, 0.234, 0.7858], ["O", 0.8778, 0.2494, 0.8864], ["O", 0.3298, 0.6652, 0.6347], ["O", 0.3668, 0.3139, 0.7999], ["La", 0.104, 0.6669, 0.6679], ["N", 0.0265, 0.8746, 0.9111], ["La", 0.2799, 0.0847, 0.931], ["O", 0.0921, 0.6991, 0.8749], ["O", 0.3413, 0.4529, 0.7495], ["O", 0.1366, 0.6729, 0.7342], ["O", 0.9779, 0.488, 0.6329], ["O", 0.8375, 0.6746, 0.9631], ["La", 0.3397, 0.8732, 0.8624], ["O", 0.0044, 0.0178, 0.9642], ["La", 0.0123, 0.0881, 0.8687], ["O", 0.3804, 0.7359, 0.7767], ["Hf", 0.3683, 0.3101, 0.8741], ["O", 0.9597, 0.7658, 0.6865], ["O", 0.0984, 0.0337, 0.8004], ["O", 0.5241, 0.1995, 0.6832], ["La", 0.6743, 0.274, 0.8802], ["O", 0.9228, 0.9138, 0.7466], ["La", 0.5442, 0.9714, 0.7889], ["O", 0.3372, 0.6841, 0.9616], ["O", 0.7962, 0.1408, 0.9651], ["La", 0.3644, 0.5369, 0.8058], ["O", 0.445, 0.7574, 0.8969], ["Hf", 0.8579, 0.862, 0.9362], ["O", 0.1888, 0.3483, 0.9641], ["La", 0.0684, 0.4615, 0.8639], ["O", 0.1873, 0.8603, 0.6332], ["O", 0.718, 0.6822, 0.9089], ["O", 0.141, 0.5006, 0.9124], ["O", 0.4795, 0.0265, 0.9655], ["La", 0.6554, 0.4374, 0.8085], ["Hf", 0.6679, 0.4901, 0.9346], ["La", 0.1317, 0.6884, 0.7887], ["O", 0.516, 0.2807, 0.8454], ["O", 0.3171, 0.351, 0.6857], ["O", 0.8931, 0.6497, 0.7906], ["N", 0.682, 0.8251, 0.6358], ["La", 0.8568, 0.8398, 0.7975], ["Hf", 0.8186, 0.0133, 0.7325], ["O", 0.8352, 0.5157, 0.9062], ["O", 0.5002, 0.669, 0.6867], ["O", 0.3382, 0.1728, 0.6315], ["O", 0.8394, 0.6603, 0.6325], ["Hf", 0.2949, 0.1137, 0.8176], ["O", 0.5633, 0.9162, 0.8383], ["Hf", 0.8524, 0.8265, 0.6576], ["Hf", 0.9168, 0.7164, 0.8831], ["N", 0.9765, 0.2217, 0.7231], ["O", 0.8302, 0.4075, 0.8385], ["La", 0.5825, 0.907, 0.6705], ["N", 0.2349, 0.0933, 0.8585], ["O", 0.1792, 0.8672, 0.9647], ["O", 0.1836, 0.5092, 0.6922], ["O", 1.0, 0.9957, 0.6339], ["Hf", 0.0282, 0.4373, 0.7237], ["La", 0.8742, 0.2759, 0.8014], ["O", 0.5183, 0.5089, 0.9633], ["O", 0.0535, 0.2747, 0.8295], ["La", 0.3786, 0.68, 0.7286], ["La", 0.9828, 0.2587, 0.9326], ["O", 0.679, 0.8314, 0.9639], ["N", 0.1909, 0.2534, 0.9018], ["O", 0.0473, 0.4364, 0.7696], ["O", 0.8265, 0.1726, 0.6357], ["O", 0.988, 0.4777, 0.9644], ["O", 0.8331, 0.9594, 0.6883], ["La", 0.1424, 0.2287, 0.7678], ["La", 0.5727, 0.9421, 0.9324], ["O", 0.1791, 0.3519, 0.6337], ["O", 0.3303, 0.8686, 0.6855], ["O", 0.5042, 0.0235, 0.6336], ["O", 0.6706, 0.3509, 0.9638], ["O", 0.4023, 0.5039, 0.8595], ["Hf", 0.3454, 0.0414, 0.6623], ["N", 0.5081, 0.3479, 0.908], ["O", 0.8613, 0.8168, 0.8526]]}, "structure_after_r2scan": {"lattice_angstrom": [[9.228, 5.328, 0.0], [-9.228, 5.328, 0.0], [0.0, 0.0, 45.865]], "sites_fractional": [["Si", 0.9937, 0.4926, 0.5977], ["Si", 0.1657, 0.8343, 0.5984], ["Si", 0.9972, 0.9971, 0.5982], ["Si", 0.1657, 0.3332, 0.5979], ["Si", 0.3298, 0.6642, 0.5992], ["Si", 0.329, 0.1622, 0.598], ["Si", 0.4999, 0.5002, 0.5973], ["Si", 0.6657, 0.8281, 0.5998], ["Si", 0.4947, 0.999, 0.5989], ["Si", 0.6633, 0.3319, 0.5874], ["Si", 0.8291, 0.6624, 0.597], ["Si", 0.833, 0.1643, 0.6003], ["C", 0.1624, 0.6638, 0.5852], ["C", 0.3314, 0.9985, 0.5835], ["C", 0.1641, 0.1649, 0.5846], ["C", 0.3324, 0.4996, 0.5839], ["C", 0.498, 0.8327, 0.5857], ["C", 0.4954, 0.3308, 0.5834], ["C", 0.6648, 0.6637, 0.5832], ["C", 0.8313, 0.9989, 0.585], ["C", 0.6654, 0.1644, 0.5846], ["C", 0.8316, 0.4983, 0.5824], ["C", 0.9977, 0.8311, 0.5842], ["C", 0.9974, 0.3293, 0.5843], ["Si", 0.1664, 0.6661, 0.5435], ["Si", 0.3323, 0.9988, 0.5429], ["Si", 0.1654, 0.1656, 0.5432], ["Si", 0.3333, 0.5008, 0.543], ["Si", 0.4991, 0.8327, 0.5438], ["Si", 0.4983, 0.333, 0.5415], ["Si", 0.6662, 0.667, 0.5428], ["Si", 0.8335, 0.0002, 0.5436], ["Si", 0.6668, 0.1652, 0.542], ["Si", 0.8339, 0.5008, 0.5413], ["Si", 0.9996, 0.8335, 0.5431], ["Si", 0.9999, 0.332, 0.5432], ["C", 0.1667, 0.5, 0.529], ["C", 0.3333, 0.8333, 0.529], ["C", 0.1667, 1.0, 0.529], ["C", 0.3333, 0.3333, 0.529], ["C", 0.5, 0.6667, 0.529], ["C", 0.5, 0.1667, 0.529], ["C", 0.6667, 0.5, 0.529], ["C", 0.8333, 0.8333, 0.529], ["C", 0.6667, 1.0, 0.529], ["C", 0.8333, 0.3333, 0.529], ["C", 0.0, 0.6667, 0.529], ["C", 0.0, 0.1667, 0.529], ["Si", 0.1667, 0.5, 0.4877], ["Si", 0.3333, 0.8333, 0.4877], ["Si", 0.1667, 1.0, 0.4877], ["Si", 0.3333, 0.3333, 0.4877], ["Si", 0.5, 0.6667, 0.4877], ["Si", 0.5, 0.1667, 0.4877], ["Si", 0.6667, 0.5, 0.4877], ["Si", 0.8333, 0.8333, 0.4877], ["Si", 0.6667, 1.0, 0.4877], ["Si", 0.8333, 0.3333, 0.4877], ["Si", 0.0, 0.6667, 0.4877], ["Si", 0.0, 0.1667, 0.4877], ["C", 0.1667, 0.6667, 0.474], ["C", 0.3333, 0.0, 0.474], ["C", 0.1667, 0.1667, 0.474], ["C", 0.3333, 0.5, 0.474], ["C", 0.5, 0.8333, 0.474], ["C", 0.5, 0.3333, 0.474], ["C", 0.6667, 0.6667, 0.474], ["C", 0.8333, 0.0, 0.474], ["C", 0.6667, 0.1667, 0.474], ["C", 0.8333, 0.5, 0.474], ["C", 0.0, 0.8333, 0.474], ["C", 0.0, 0.3333, 0.474], ["Si", 0.1667, 0.6667, 0.4328], ["Si", 0.3333, 0.0, 0.4328], ["Si", 0.1667, 0.1667, 0.4328], ["Si", 0.3333, 0.5, 0.4328], ["Si", 0.5, 0.8333, 0.4328], ["Si", 0.5, 0.3333, 0.4328], ["Si", 0.6667, 0.6667, 0.4328], ["Si", 0.8333, 0.0, 0.4328], ["Si", 0.6667, 0.1667, 0.4328], ["Si", 0.8333, 0.5, 0.4328], ["Si", 0.0, 0.8333, 0.4328], ["Si", 0.0, 0.3333, 0.4328], ["C", 1.0, 0.5, 0.4192], ["C", 0.1667, 0.8333, 0.4192], ["C", 0.0, 0.0, 0.4192], ["C", 0.1667, 0.3333, 0.4192], ["C", 0.3333, 0.6667, 0.4192], ["C", 0.3333, 0.1667, 0.4192], ["C", 0.5, 0.5, 0.4192], ["C", 0.6667, 0.8333, 0.4192], ["C", 0.5, 1.0, 0.4192], ["C", 0.6667, 0.3333, 0.4192], ["C", 0.8333, 0.6667, 0.4192], ["C", 0.8333, 0.1667, 0.4192], ["Si", 1.0, 0.5, 0.3779], ["Si", 0.1667, 0.8333, 0.3779], ["Si", 0.0, 0.0, 0.3779], ["Si", 0.1667, 0.3333, 0.3779], ["Si", 0.3333, 0.6667, 0.3779], ["Si", 0.3333, 0.1667, 0.3779], ["Si", 0.5, 0.5, 0.3779], ["Si", 0.6667, 0.8333, 0.3779], ["Si", 0.5, 1.0, 0.3779], ["Si", 0.6667, 0.3333, 0.3779], ["Si", 0.8333, 0.6667, 0.3779], ["Si", 0.8333, 0.1667, 0.3779], ["C", 0.1667, 0.6667, 0.3642], ["C", 0.3333, 0.0, 0.3642], ["C", 0.1667, 0.1667, 0.3642], ["C", 0.3333, 0.5, 0.3642], ["C", 0.5, 0.8333, 0.3642], ["C", 0.5, 0.3333, 0.3642], ["C", 0.6667, 0.6667, 0.3642], ["C", 0.8333, 0.0, 0.3642], ["C", 0.6667, 0.1667, 0.3642], ["C", 0.8333, 0.5, 0.3642], ["C", 0.0, 0.8333, 0.3642], ["C", 0.0, 0.3333, 0.3642], ["H", 0.1667, 0.6667, 0.3408], ["H", 0.3333, 0.0, 0.3408], ["H", 0.1667, 0.1667, 0.3408], ["H", 0.3333, 0.5, 0.3408], ["H", 0.5, 0.8333, 0.3408], ["H", 0.5, 0.3333, 0.3408], ["H", 0.6667, 0.6667, 0.3408], ["H", 0.8333, 0.0, 0.3408], ["H", 0.6667, 0.1667, 0.3408], ["H", 0.8333, 0.5, 0.3408], ["H", 0.0, 0.8333, 0.3408], ["H", 0.0, 0.3333, 0.3408], ["Si", 0.9986, 0.4955, 0.9996], ["Si", 0.1668, 0.8364, 0.9993], ["Si", 0.9994, 0.0, 0.9994], ["Si", 0.1712, 0.3368, 0.9988], ["Si", 0.3357, 0.6702, 0.9972], ["Si", 0.3346, 0.1677, 0.0088], ["Si", 0.5036, 0.5029, 0.9992], ["Si", 0.6709, 0.8322, 0.9997], ["Si", 0.4995, 0.0063, 0.9995], ["Si", 0.6707, 0.3332, 0.0], ["Si", 0.8348, 0.6655, 0.9997], ["Si", 0.8287, 0.1626, 0.999], ["C", 0.1678, 0.6679, 0.0123], ["C", 0.3323, 0.9998, 0.0149], ["C", 0.1666, 0.1675, 0.0135], ["C", 0.3367, 0.5036, 0.0124], ["C", 0.5024, 0.8366, 0.0119], ["C", 0.5024, 0.3353, 0.0137], ["C", 0.6684, 0.6657, 0.0139], ["C", 0.8345, 0.9999, 0.0137], ["C", 0.6667, 0.1675, 0.014], ["C", 0.8347, 0.5003, 0.0138], ["C", 0.0001, 0.8342, 0.0132], ["C", 0.0006, 0.3299, 0.0129], ["Si", 0.1667, 0.6665, 0.0539], ["Si", 0.333, 0.999, 0.056], ["Si", 0.1655, 0.1665, 0.0556], ["Si", 0.3339, 0.5016, 0.054], ["Si", 0.5007, 0.8339, 0.0538], ["Si", 0.5012, 0.3344, 0.0557], ["Si", 0.6668, 0.6667, 0.0547], ["Si", 0.8332, 0.9996, 0.0545], ["Si", 0.6673, 0.1668, 0.0547], ["Si", 0.8339, 0.5001, 0.0546], ["Si", 0.9992, 0.8327, 0.0545], ["Si", 0.0, 0.3327, 0.0542], ["C", 0.1667, 0.5, 0.0685], ["C", 0.3333, 0.8333, 0.0685], ["C", 0.1667, 1.0, 0.0685], ["C", 0.3333, 0.3333, 0.0685], ["C", 0.5, 0.6667, 0.0685], ["C", 0.5, 0.1667, 0.0685], ["C", 0.6667, 0.5, 0.0685], ["C", 0.8333, 0.8333, 0.0685], ["C", 0.6667, 1.0, 0.0685], ["C", 0.8333, 0.3333, 0.0685], ["C", 0.0, 0.6667, 0.0685], ["C", 0.0, 0.1667, 0.0685], ["Si", 0.1667, 0.5, 0.1098], ["Si", 0.3333, 0.8333, 0.1098], ["Si", 0.1667, 1.0, 0.1098], ["Si", 0.3333, 0.3333, 0.1098], ["Si", 0.5, 0.6667, 0.1098], ["Si", 0.5, 0.1667, 0.1098], ["Si", 0.6667, 0.5, 0.1098], ["Si", 0.8333, 0.8333, 0.1098], ["Si", 0.6667, 1.0, 0.1098], ["Si", 0.8333, 0.3333, 0.1098], ["Si", 0.0, 0.6667, 0.1098], ["Si", 0.0, 0.1667, 0.1098], ["C", 0.1667, 0.6667, 0.1235], ["C", 0.3333, 0.0, 0.1235], ["C", 0.1667, 0.1667, 0.1235], ["C", 0.3333, 0.5, 0.1235], ["C", 0.5, 0.8333, 0.1235], ["C", 0.5, 0.3333, 0.1235], ["C", 0.6667, 0.6667, 0.1235], ["C", 0.8333, 0.0, 0.1235], ["C", 0.6667, 0.1667, 0.1235], ["C", 0.8333, 0.5, 0.1235], ["C", 0.0, 0.8333, 0.1235], ["C", 0.0, 0.3333, 0.1235], ["Si", 0.1667, 0.6667, 0.1647], ["Si", 0.3333, 0.0, 0.1647], ["Si", 0.1667, 0.1667, 0.1647], ["Si", 0.3333, 0.5, 0.1647], ["Si", 0.5, 0.8333, 0.1647], ["Si", 0.5, 0.3333, 0.1647], ["Si", 0.6667, 0.6667, 0.1647], ["Si", 0.8333, 0.0, 0.1647], ["Si", 0.6667, 0.1667, 0.1647], ["Si", 0.8333, 0.5, 0.1647], ["Si", 0.0, 0.8333, 0.1647], ["Si", 0.0, 0.3333, 0.1647], ["C", 1.0, 0.5, 0.1783], ["C", 0.1667, 0.8333, 0.1783], ["C", 0.0, 0.0, 0.1783], ["C", 0.1667, 0.3333, 0.1783], ["C", 0.3333, 0.6667, 0.1783], ["C", 0.3333, 0.1667, 0.1783], ["C", 0.5, 0.5, 0.1783], ["C", 0.6667, 0.8333, 0.1783], ["C", 0.5, 1.0, 0.1783], ["C", 0.6667, 0.3333, 0.1783], ["C", 0.8333, 0.6667, 0.1783], ["C", 0.8333, 0.1667, 0.1783], ["Si", 1.0, 0.5, 0.2196], ["Si", 0.1667, 0.8333, 0.2196], ["Si", 0.0, 0.0, 0.2196], ["Si", 0.1667, 0.3333, 0.2196], ["Si", 0.3333, 0.6667, 0.2196], ["Si", 0.3333, 0.1667, 0.2196], ["Si", 0.5, 0.5, 0.2196], ["Si", 0.6667, 0.8333, 0.2196], ["Si", 0.5, 1.0, 0.2196], ["Si", 0.6667, 0.3333, 0.2196], ["Si", 0.8333, 0.6667, 0.2196], ["Si", 0.8333, 0.1667, 0.2196], ["C", 0.1667, 0.6667, 0.2333], ["C", 0.3333, 0.0, 0.2333], ["C", 0.1667, 0.1667, 0.2333], ["C", 0.3333, 0.5, 0.2333], ["C", 0.5, 0.8333, 0.2333], ["C", 0.5, 0.3333, 0.2333], ["C", 0.6667, 0.6667, 0.2333], ["C", 0.8333, 0.0, 0.2333], ["C", 0.6667, 0.1667, 0.2333], ["C", 0.8333, 0.5, 0.2333], ["C", 0.0, 0.8333, 0.2333], ["C", 0.0, 0.3333, 0.2333], ["H", 0.1667, 0.6667, 0.2567], ["H", 0.3333, 0.0, 0.2567], ["H", 0.1667, 0.1667, 0.2567], ["H", 0.3333, 0.5, 0.2567], ["H", 0.5, 0.8333, 0.2567], ["H", 0.5, 0.3333, 0.2567], ["H", 0.6667, 0.6667, 0.2567], ["H", 0.8333, 0.0, 0.2567], ["H", 0.6667, 0.1667, 0.2567], ["H", 0.8333, 0.5, 0.2567], ["H", 0.0, 0.8333, 0.2567], ["H", 0.0, 0.3333, 0.2567], ["La", 0.3809, 0.2522, 0.7232], ["La", 0.0551, 0.1814, 0.6747], ["O", 0.2325, 0.0861, 0.758], ["O", 0.1992, 0.05, 0.6939], ["O", 0.4951, 0.4863, 0.6325], ["La", 0.079, 0.8491, 0.7292], ["O", 0.7911, 0.0197, 0.7775], ["O", 0.2997, 0.9141, 0.8042], ["O", 0.8427, 0.4031, 0.6963], ["La", 0.1149, 0.6555, 0.9328], ["La", 0.3585, 0.4957, 0.9248], ["La", 0.6005, 0.7296, 0.8625], ["O", 0.8136, 0.9701, 0.9111], ["O", 0.6137, 0.6331, 0.8132], ["O", 0.5794, 0.8984, 0.7295], ["La", 0.7137, 0.3028, 0.6572], ["O", 0.4639, 0.0255, 0.9007], ["Hf", 0.3535, 0.4968, 0.6589], ["O", 0.2615, 0.6428, 0.8321], ["O", 0.6371, 0.1937, 0.7954], ["O", 0.8893, 0.2195, 0.8723], ["O", 0.3234, 0.6536, 0.6351], ["O", 0.4012, 0.2988, 0.8035], ["La", 0.0891, 0.6453, 0.6681], ["N", 0.023, 0.8566, 0.9085], ["La", 0.2959, 0.0749, 0.9272], ["O", 0.096, 0.6791, 0.8767], ["O", 0.3048, 0.4087, 0.7511], ["O", 0.1061, 0.628, 0.7338], ["O", 0.961, 0.4754, 0.6323], ["O", 0.8335, 0.6652, 0.9636], ["La", 0.3389, 0.8684, 0.8567], ["O", 0.0028, 0.0064, 0.9635], ["La", 0.033, 0.0428, 0.8671], ["O", 0.3584, 0.6912, 0.7754], ["Hf", 0.39, 0.295, 0.8708], ["O", 0.9529, 0.7527, 0.6867], ["O", 0.0599, 0.0347, 0.8105], ["O", 0.5057, 0.174, 0.6853], ["La", 0.6833, 0.2526, 0.8842], ["O", 0.8948, 0.8797, 0.7459], ["La", 0.5234, 0.9382, 0.7849], ["O", 0.3398, 0.675, 0.9613], ["O", 0.809, 0.1454, 0.9639], ["La", 0.3657, 0.5084, 0.805], ["O", 0.4467, 0.7326, 0.8985], ["Hf", 0.8594, 0.8432, 0.9355], ["O", 0.1846, 0.3313, 0.9637], ["La", 0.105, 0.4579, 0.8619], ["O", 0.1777, 0.8489, 0.6339], ["O", 0.718, 0.6624, 0.9091], ["O", 0.1373, 0.4657, 0.9126], ["O", 0.4799, 0.0191, 0.9649], ["La", 0.6755, 0.423, 0.8072], ["Hf", 0.6664, 0.4738, 0.9352], ["La", 0.0903, 0.6065, 0.7915], ["O", 0.5905, 0.3411, 0.8533], ["O", 0.3066, 0.3362, 0.6862], ["O", 0.9015, 0.6508, 0.7849], ["N", 0.676, 0.8158, 0.636], ["La", 0.8417, 0.8187, 0.797], ["Hf", 0.795, 0.9834, 0.7319], ["O", 0.8322, 0.4883, 0.9078], ["O", 0.4788, 0.6509, 0.6864], ["O", 0.3345, 0.1624, 0.633], ["O", 0.8294, 0.6489, 0.6323], ["Hf", 0.2691, 0.0849, 0.808], ["O", 0.5779, 0.9151, 0.836], ["Hf", 0.8454, 0.8159, 0.6577], ["Hf", 0.9105, 0.6829, 0.883], ["N", 0.9559, 0.1915, 0.7221], ["O", 0.888, 0.435, 0.8302], ["La", 0.5633, 0.8861, 0.6708], ["N", 0.2776, 0.0829, 0.853], ["O", 0.1776, 0.8562, 0.9642], ["O", 0.1461, 0.4681, 0.6913], ["O", 0.9943, 0.988, 0.6346], ["Hf", 0.9853, 0.4013, 0.7234], ["La", 0.842, 0.2069, 0.8159], ["O", 0.5174, 0.4995, 0.9636], ["O", 0.1072, 0.3279, 0.8167], ["La", 0.3451, 0.638, 0.7279], ["La", 0.9902, 0.224, 0.9293], ["O", 0.6837, 0.8251, 0.9642], ["N", 0.2007, 0.2177, 0.9], ["O", 0.9778, 0.3777, 0.7677], ["O", 0.8202, 0.1683, 0.6359], ["O", 0.9913, 0.482, 0.9646], ["O", 0.8137, 0.9368, 0.6884], ["La", 0.0897, 0.2117, 0.7692], ["La", 0.5674, 0.9163, 0.9327], ["O", 0.171, 0.3417, 0.6335], ["O", 0.3121, 0.8467, 0.6858], ["O", 0.4986, 0.019, 0.6345], ["O", 0.6673, 0.3392, 0.965], ["O", 0.3927, 0.4817, 0.8625], ["Hf", 0.3248, 0.022, 0.6645], ["N", 0.5015, 0.3233, 0.9108], ["O", 0.8587, 0.783, 0.8524]]}, "definitions": "The barrier for holes is the channel's valence edge less the insulator's, and that for electrons is the insulator's conduction edge less the channel's. By our own rule, the glass's valence edge passes over one filled level for every 20 anions, which in oxides usually puts it 0.2 to 0.7 eV under the highest, and with nitrogen can put it further. Its conduction edge passes over up to as many empty levels that are spread over fewer than ten atoms.", "run_times": ["r²SCAN and HSE06 on the channel's crystal (8 atoms): 8 s on 16 vCPUs (Intel Xeon).", "melt, quench and vibrations of the glass with PET-MAD, 6 runs (95 atoms): 1,809 to 1,897 s each on 4 vCPUs (AMD EPYC).", "r²SCAN relaxation of the glass in the DFT code, 6 runs (95 atoms): 233 to 1,600 s each on 16 vCPUs (AMD EPYC, Intel Xeon).", "levels of the glass in the DFT code, once with HSE06 and twice with dielectric-dependent PBE0, 6 runs (95 atoms): 340 to 609 s each on 16 vCPUs (AMD EPYC, Intel Xeon).", "melt and quench of the insulator on the channel with PET-MAD, 10 runs (267 atoms): 984 to 2,404 s each on 16 vCPUs (AMD EPYC).", "r²SCAN relaxation of the stack in the DFT code, 10 runs (363 atoms): 242 to 751 s each on 16 vCPUs (AMD EPYC, Intel Xeon)."]}